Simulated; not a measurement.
{"formula": "RbNp(AsO4)2", "space_group": "R-3", "property": "relaxed structure and formation energy", "method": {"name": "r²SCAN", "program": "dft", "known_error": "On compounds of Pa to Cm in our tests, with or without rVV10, it missed over 50 measured formation enthalpies by 0.07 to 0.08 eV per atom and 147 volumes by 2.2% on average."}, "notes": ["A learned potential took the relaxation's first steps, and DFT finished it. No distortion of lower symmetry was looked for, except any that an order of spins or orbitals brings, so the crystal may be unstable against one.", "The values with spin–orbit coupling rest on a further run, with no atom moved and the spins started along c. All the others leave it out. With Pa to Cm we haven't tested the coupling's effect on the formation energy against measurement, and it can differ much between functionals and between programs.", "The hull is built from a list of measured and predicted phases of these elements, in the same method. Most of those were relaxed by a learned potential and then loosely by DFT, which in a few left the potential's cell as it was.", "In our tests the cohesive energies of Th to Cm missed by up to 1 eV per atom.", "A label such as O1 counts that element's sites, in the structure's order.", "The formation energy is relative to bcc Rb, α-Np, black As (not its usual form) and O₂ molecules.", "Our list of phases has no other structure of this formula, so none was compared.", "A partly filled 5f shell has several states in r²SCAN, and a calculation can end in one that is up to 0.1 eV per atom above the lowest, with another gap and another ranking of the magnetic orders.", "The moments on neptunium are the spins alone, without the orbital moment, which opposes the spin and is usually as large or larger. The real moments on neptunium, and their order, may be quite different, or they may vanish.", "Neptunium has no stable isotope, so this crystal is radioactive.", "With spin–orbit coupling a gap in r²SCAN is usually too narrow, so it needn't be nearer the real one than the gap without.", "r²SCAN can choose the wrong magnetic order, or give one to a crystal that really has none."], "caution": "Some of these results are doubtful; see the notes after them.", "values": {"formation_energy_eV_per_atom": -2.021, "energy_above_hull_meV_per_atom": 11, "cohesive_energy_eV_per_atom": 4.82, "band_gap_eV": 1.21, "gap_is_direct": false, "least_direct_gap_eV": 1.23, "density_g_per_cm3": 4.75, "volume_Å3_per_atom": 17.49, "magnetic_order": "ferromagnetic", "kind_of_order_is_decided_in_this_method": false, "net_moment_μB_per_formula_unit": 2.0, "formation_energy_with_spin_orbit_eV_per_atom": -2.031, "band_gap_with_spin_orbit_eV": 0.93, "dimensions_of_bonding": 3, "is_polar": false, "nearest_neighbours_Å": {"As–O": 1.63, "Np–O": 2.14, "Rb–O": 3.13}, "neighbours": {"Rb": "12 O (6 at 3.13 and 6 at 3.75 Å)", "Np": "6 O at 2.14 Å [NpO₆ octahedron]", "As": "4 O (1 at 1.63 and 3 at 1.72 Å) [AsO₄ tetrahedron, angles 105 to 113°]", "O1": "1 As at 1.63 Å and 3 Rb at 3.13 Å", "O2": "1 As at 1.72 Å, 1 Np at 2.14 Å and 1 Rb at 3.75 Å"}, "shortest_distances_of_other_pairs_Å": {"Rb–As": 3.93}, "lowest_mixture_of_other_formulas": [{"formula": "RbAs3O8", "space_group": "C2/c", "share_of_atoms": 0.5, "formation_energy_eV_per_atom": -1.436, "structure_is_by_analogy": true}, {"formula": "Np2O5", "space_group": "C2/c", "share_of_atoms": 0.292, "formation_energy_eV_per_atom": -3.315, "structure_is_from": "the Materials Project"}, {"formula": "RbAsO3", "space_group": "P2_1/c", "share_of_atoms": 0.208, "formation_energy_eV_per_atom": -1.665, "structure_is_from": "Alexandria"}], "energy_above_that_mixture_meV_per_atom": 11}, "structure": {"cell": {"a": 5.184, "c": 27.044}, "sites": [["Rb", "3a", 0, 0, 0], ["Np", "3b", 0, 0, 0.5], ["As", "6c", 0, 0, 0.2393], ["O", "6c", 0, 0, 0.2995], ["O", "18f", 0.0174, 0.3773, 0.8807]], "relaxed_in": "r²SCAN", "before_relaxation": {"source": "a calculated one from the Alexandria database", "space_group": "R-3", "cell": {"a": 5.338, "c": 27.609}, "sites": [["Rb", "3a", 0, 0, 0], ["Np", "3b", 0, 0, 0.5], ["As", "6c", 0, 0, 0.2376], ["O", "6c", 0, 0, 0.2978], ["O", "18f", 0.0142, 0.3877, 0.8793]]}}, "notes_on_the_results": {"notes": ["Through its 6 O, Np shares corners with 6 As. Through its 4 O, As shares corners with 3 Np. That count leaves out Rb.", "The magnetic order is undecided, since the lowest states are too close to rank with confidence.", "The band gap is indirect, from a point near k = (0.33, 0.33, 0.01) to the zone-boundary point k = (0, 0.5, 1). Both edges of the gap belong to the majority spin. The least direct gap within one spin lies at the zone-boundary point k = (0, 0.5, 1). r²SCAN puts the filled 5f levels of neptunium too high and the empty ones too low, so the real gap may be much wider than r²SCAN's, as it was by 1.5 to 2 eV in our tests of three dioxides. Here k is in the reciprocal axes of the conventional cell.", "A run with spin–orbit coupling can settle in several states, so it was started both afresh and from the saved density of a run without the coupling. The start from the density gives the values with the coupling, since it ended 224 meV per Np atom below the fresh start, which had a gap of 0.13 eV. These starts can't rule out a still lower state. Each run that read the density was on the DFT code, and its time includes a repeat of the run that saved it."]}, "run_times": {"relaxation_and_ground_state": ["The learned potential PET-OMat, first guess at the structure, which DFT may not use (12 atoms): 9 s on 4 vCPUs (AMD EPYC).", "r²SCAN single point, 7 runs: from 6 s (12 atoms, 49 k-points, light settings) to 58 s (24 atoms, 25 k-points, spin-polarised, light settings) on 4 vCPUs (Intel Xeon), summing to 2.8 min.", "r²SCAN single point, 12 runs (spin-polarised): from 17 s (12 atoms, 49 k-points) to 4.0 min (48 atoms, 64 k-points) on 16 vCPUs (Intel Xeon), summing to 12 min.", "r²SCAN single point (48 atoms, 64 k-points, spin-polarised, light settings): 5.3 min on 32 vCPUs (Intel Xeon).", "r²SCAN relaxation (12 atoms, 49 k-points, spin-polarised, 6 steps): 40 s on 16 vCPUs (Intel Xeon).", "r²SCAN single point with band energies, 2 runs (12 atoms, 256 k-points, spin-polarised): 36 s (bands at 46 k-points) and 37 s (bands at 37 k-points) on 16 vCPUs (Intel Xeon).", "r²SCAN single point with band energies (12 atoms, 32 k-points, bands at 14 k-points, spin-polarised): 46 s on 4 vCPUs (Intel Xeon).", "r²SCAN+SOC single point with band energies, 2 runs (12 atoms, 32 k-points): 70 s (bands at 14 k-points) and 4.2 min (with a search for the band edges over many further k-points) on 16 vCPUs (Intel Xeon).", "r²SCAN+SOC single point with band energies, 2 runs (12 atoms, 32 k-points): 1.8 min (bands at 14 k-points) and 8.0 min (with a search for the band edges over many further k-points) on 4 vCPUs (Intel Xeon).", "Together these used 9.0 vCPU-hours."]}}